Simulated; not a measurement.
{"formula": "Ca2ZnO3", "space_group": "Cmc2_1", "property": "point defect", "of": {"defect": "F on O's site", "site": ["O", "4a", 0, 0.3683, 0.051]}, "method": {"name": "r²SCAN supercell at one k-point, searched from several starting structures in PBEsol, corrected for its size, and set against HSE06's band edges", "program": "VASP 6.6.1, with our DFT code for the band edges and the permittivity, and pydefect 0.10.1 for the correction"}, "notes": ["Charges from +1 to −1 were calculated, in a supercell of 72 atoms whose images lie 9.7 Å apart. There, at one mean-value k-point, away from Γ, VASP relaxed twelve defect structures with PBEsol, and then, with r²SCAN, the best at each charge that the defect held. A relaxation stops, often at its first step in the second functional, once it is predicted to gain under 4 meV more in the first or 8 meV in the second, and that gain is counted. One that runs out of steps may have up to 50 meV left. The size correction (after Kumagai and Oba) uses a static permittivity of 7.1 to 13.7 by axis. Of two sites it is on the one that is lowest at a charge of +1, by 0.17 eV in PBEsol. Its other charges were started only there, and on another site its levels may differ.", "The remaining notes are on the crystal's structure and ground state.", "The gap in r²SCAN is typically 20 to 30% too narrow, by our tests."], "caution": "Some of these results are doubtful; see the notes after them.", "values": {"host_band_gap_eV": 4.07, "stable_charges": [1, -1], "transition_levels": [{"charges": "+1/-1", "above_valence_band_eV": 3.67, "below_conduction_band_eV": 0.4}], "formation_energy_with_fermi_level_at_valence_band_top_eV": {"+1": -2.17, "-1": 5.17}, "formation_energy_with_fermi_level_in_mid_gap_eV": -0.13, "growth_for_these_energies": {"favours_the_defect": "most", "chemical_potentials_from_elements_at_0_K_eV": {"F": -4.79, "O": -3.27}, "in_equilibrium_with": ["the phases into which the crystal would decompose, in its place", "elemental Zn", "solid CaO from the Materials Project", "solid ZnO from the Materials Project", "solid CaF₂ from the Materials Project"]}}, "structure": {"cell": {"a": 11.246, "b": 6.483, "c": 4.83}, "sites": [["Ca", "8b", 0.1601, 0.1772, 0], ["Zn", "4a", 0, 0.3382, 0.4701], ["O", "4a", 0, 0.3683, 0.051], ["O", "8b", 0.1536, 0.1766, 0.5095]], "relaxed_in": "r²SCAN", "starting_structure": "a calculated one from the Alexandria database"}, "ground_state": {"method": "r²SCAN", "program": "our DFT code", "energy_above_hull_meV_per_atom": 100, "magnetic_order": "none"}, "notes_on_the_results": {"notes": ["Aligned by the mean electrostatic potential, HSE06's valence-band top lies 0.79 eV below r²SCAN's, and its conduction-band bottom 0.32 eV above r²SCAN's, whose gap is 2.96 eV with the supercell's settings. Unless it is said below, a deep level stays put while those edges move, so its depth changes by that edge's shift.", "The level (+1/−1) takes more than one electron at once (negative U), and there the charge 0 lies 0.33 eV higher by a hydrogen-like estimate.", "At a charge of +1, it has 2 Zn at 2.13 to 2.37 Å and 2 Ca at 2.23 Å, where O had 2 Zn at 1.94 to 2.03 Å and 2 Ca at 2.20 Å. At a charge of −1, it has 4 Ca at 2.24 to 2.57 Å, 2 Zn at 2.39 to 2.57 Å and 4 O at 2.56 to 2.64 Å, where O had 2 Zn at 1.94 to 2.03 Å and 2 Ca at 2.20 Å (of which 2 Zn are now 3.67 to 3.82 Å away), and lies 2.5 Å off the site.", "These energies put the crystal 100 meV per atom above its competing phases of other formulas, so it is taken as level with them, which narrows the chemical potentials' range or fixes them.", "At a charge of −1 the extra electrons spread widely from each of the search's usual starting structures that settled in PBEsol, whose conduction band lies too low. So four distorted starting structures were relaxed again at a k-point where that band lies 0.98 eV higher. The lowest structure that kept those electrons localised was relaxed in r²SCAN at the usual k-point, and kept them there too.", "F₂ and O₂ are taken as no richer than at 1000 K and 1 bar, and all else is at 0 K. With the Fermi level less than 2.17 eV above the valence-band top its energy is below zero, so it would form until it had pushed the Fermi level back. No growth is in equilibrium with so unstable a crystal. Its own atoms' chemical potentials are on average 0.10 eV higher than those that are used, and one element's may be many times that, which would shift the formation energies, but not the levels.", "At a charge of −1 it has moved so far that it is really an interstitial beside a vacancy. Only the nearest neighbours are listed, so longer bonds may be left out. HSE06 often makes so wide a gap too narrow, by a few tenths of an eV or, in the widest, by over 2 eV, so levels may lie further from one edge or both than is given, and one just inside the true gap may be missed. The edges' error also passes into the formation energies of charged states, and of those with a shallow or localised carrier.", "Another form of this crystal is 2 meV per atom lower, so this one may be unstable to a distortion that this supercell can't hold."], "on_the_method": {"known_error": "Twenty donors' levels were 0.15 eV from measured ones on average, but the seven deeper than 0.1 eV were 0.4 off and the worst 1.4; formation energies were 0.5 eV off for Schottky and Frenkel pairs, nearly all in halides, and a like calculation of neutral oxygen vacancies was 0.8 eV off."}}, "run_times": {"this_property": ["Our DFT code, r²SCAN single point (12 atoms, 48 k-points): 9 s on 4 vCPUs (AMD EPYC).", "Our DFT code, HSE06 single point with band energies (12 atoms, 48 k-points, bands at 1 k-point): 50 s on 16 vCPUs (AMD EPYC).", "Our DFT code, r²SCAN single point with band energies (12 atoms, 150 k-points, bands at 4 k-points): 14 s on 4 vCPUs (AMD EPYC).", "Our DFT code, r²SCAN DFPT Γ-point phonons, permittivity and Born charges with their ground state (12 atoms, 48 k-points, further k-points of its own for the field's response): 32 s on 16 vCPUs (AMD EPYC).", "pydefect, finite-size charge corrections, 12 runs: 2 to 3 s each on 4 vCPUs (AMD EPYC), summing to 27 s.", "Its runs, timed or not, include those on the perfect crystal, and any on an element, but not those behind its hull of competing phases."]}}